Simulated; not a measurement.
{"formula": "Th7Pb", "space_group": "Fm-3m", "property": "Bader charges", "method": {"name": "r²SCAN, with Bader's analysis of the density", "program": "our DFT code", "known_error": "In our tests on over 100 crystals, our DFT code's and VASP's mean charges of an element differed by 0.01 e in the median, and by about 0.3 e at most, in perchlorates, where our DFT code's match a calculation with all the electrons."}, "notes": ["Sites are numbered by element in the order of the structure's list, and are given only where an element's atoms differ by 0.05 e or more.", "A Bader charge is not an oxidation state: in a salt it's usually smaller, and in an alloy it also counts how the atoms share the space.", "Our own script averages the atoms' charges, and gives any maximum of the density on a bond between two like atoms of a non-metal or metalloid to those atoms.", "Electrons between the atoms, as in an electride, count as an atom's unless the density has a maximum there.", "The values leave out spin–orbit coupling."], "structure": {"cell": {"a": 9.995}, "sites": [["Th", "4a", 0, 0, 0], ["Th", "24d", 0, 0.25, 0.25], ["Pb", "4b", 0.5, 0.5, 0.5]], "relaxed_in": "r²SCAN", "starting_structure": "a calculated one from the Alexandria database"}, "values": {"mean_charges_e": {"Th": 0.2, "Pb": -1.37}, "charges_of_unlike_sites_e": {"Th1": -0.11, "Th2": 0.25}, "mean_basin_volumes_Å3": {"Th": 30.9, "Pb": 33.6}}, "ground_state": {"method": "r²SCAN", "program": "our DFT code", "energy_above_hull_meV_per_atom": 44, "magnetic_order": "none"}, "run_times": {"this_property": ["Our DFT code, r²SCAN single point with Bader charges (8 atoms, 7×7×7 k-mesh): 22 s on 4 vCPUs (Intel Xeon)."]}}